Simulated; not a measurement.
{"title": "Selective deposition: MoO₂(acac)₂ [bis(acetylacetonato)dioxomolybdenum] on a layer of the inhibitor SiMe₂(NMe₂)₂ [bis(dimethylamino)dimethylsilane] on bare W(110)", "layer": {"each_molecule_binds_by": "SiMe₂(NMe₂)₂ → SiC₄H₁₂N* + C₂H₆N*", "molecules_in_the_full_cell": 2, "molecules_per_nm2": 1.3, "note": "The layer is taken as given here, whether or not it would form and last at a process's temperature."}, "notation": "A star marks what is bound to the surface, and an inhibitor's group is written as its formula in square brackets.", "series": [{"series": "Selective deposition: MoO₂(acac)₂ [bis(acetylacetonato)dioxomolybdenum] on a layer of SiMe₂(NMe₂)₂ [bis(dimethylamino)dimethylsilane] on each surface", "what_changes": "the surface"}, {"series": "Selective deposition: each precursor on a layer of SiMe₂(NMe₂)₂ [bis(dimethylamino)dimethylsilane] on bare W(110)", "what_changes": "the precursor"}, {"series": "Selective deposition: MoO₂(acac)₂ [bis(acetylacetonato)dioxomolybdenum] on a layer of each inhibitor on bare W(110)", "what_changes": "the inhibitor"}], "method": {"slab": "The slab was cut from the bulk crystal, with 4 atomic layers. The lowest 2 are held at the bulk's places. Its pattern was then repeated in a wider cell. Learned potentials proposed the layer's packing. For this record DFT relaxed all but the 42 held atoms of the slab's 138 (W₈₄Si₂C₁₂H₃₆N₄), in a periodic cell of 12.94 by 12.94 Å at 118° (1.48 nm²) that is 30 Å high. Those atoms and that height are the full layer's.", "dft": "Plane-wave PAW DFT, with a cutoff of 540 eV (around which the plane waves fade out), a 2×2 mesh of k-points shifted from Γ by 0.5 and 0.5 of a step, Gaussian smearing of 0.2 eV and a dipole correction. Each gas is one molecule in a box, at the same cutoff. Structures were converged on r²SCAN+rVV10's own forces, to 0.05 eV/Å, or at worst 0.1, unless a doubt says otherwise, by our optimiser, in which a learned potential only chooses the next point. Each energy is then a single point with a search for lower electronic states, magnetic ones included. The values in optB88-vdW and rev-vdW-DF2 are such single points on r²SCAN+rVV10's structures, and not those methods' own minima or saddles.", "search": "The structures were proposed by the potential PET-MAD (PET-MAD-S 1.6, learned from r²SCAN without spin), with D3(BJ) added. For binding, the whole precursor was dropped on the layer from up to 32 starts, and the lowest were briefly annealed with the layer. A reaction's own start counts as bound too, unless the potential's way in to it has a hump that would hinder it. A lower start behind such a hump is noted, or listed as a reaction if it binds by over 1.8 eV. Each search's energies count from the lowest, in DFT, of a few forms of the layer alone, among them any lower one that it had itself made. These reactions were searched, unless a note says otherwise: the sort that is fastest on the clean face and up to two others, at the roomiest places that the layer leaves, and the likeliest of a few sorts of attack on the inhibitor. For each, the precursor was lowered into the layer from up to 32 starts, held with its bonds half made, and annealed. The lowest structures were climbed to saddles, or scanned along those bonds. Where the top was low, the precursor was also drawn back out by stages, to look for a higher point on its way in. DFT then converged the best path's top and its products, but didn't follow the path between them. A saddle has a negative curvature in DFT along the reacting bonds, and may have soft unstable motions besides. Where none was reached, the top is a structure that springs held, without the springs' energy, which can lie above or below the true saddle. Where the way in has a top too, the values are for the one whose free energy at 500 K is estimated to be higher, and each rate takes whichever is higher by its own method and temperature. A second learned potential also annealed some of the best structures, and its structure is used where DFT found that clearly lower. A lower pose or path, or another reaction altogether, may exist.", "warnings": "The optimiser's points go through the program's interface for dynamics, which can warn of a trajectory's energy whenever the search jumps to an unrelated structure. A real change of electronic state at a given structure shows against its single point, and is then listed as a doubt.", "states": "All of these are r²SCAN+rVV10's, unless a key names another method. An atom's number is its place in the cell, and a bonded neighbour is any atom within about 1.3 times the sum of the covalent radii, which at a saddle can be a mere contact. Energies count from the surface before the step, with any arriving gas far away. Atoms' moments are Hirshfeld's. The dipole is the whole cell's, and is positive where its positive end is on top. The room above a site is the mean distance to the inhibitors' nearest heavy atom from points 1.5, 3 and 4.5 Å above it, each counted up to 6 Å. Positions are those of the precursor and the atoms that hold it, with the vacuum along +z.", "rates": "Rates are by transition-state theory, from each named method's energies on r²SCAN+rVV10's structures, with a value for each temperature. The spread is the range of the methods' logarithms. rev-vdW-DF2 and optB88-vdW are close kin, so their agreement shows little. Gases are ideal, with their translation, rigid rotation, symmetry number and spin. Estimated vibrations come from a rule of ours, which turns a gas's rigid motions into soft vibrations and is fitted to calculated ones, so their prefactors are only typical ones. On 919 calculated states, most of them outside that fit, it misses the free energy's thermal part by 12% on average (about 13-fold in a rate at 280 °C), and by far more with bulky ligands, so it's shifted to match a like calculated state where there is one. For a bulky precursor that is bonded or reacting on an insulator's layer, that shift instead comes from fits of ours to how tightly its structure is held, made on about 4,000 calculated states. With each face left out in turn, they miss those states' thermal part by 5% on average (about threefold in a rate at 250 °C). They're less sure in the most crowded states, and at a top that is no saddle. On a conductor's layer the same fits are used, and are less sure, since they were made on insulators. They're corrected there by half of their mean miss on the clean face, for that precursor or else for others. Every site is taken to cover 0.2 nm², to match the calculated one, to ignore its neighbours and to trap each molecule that strikes it while it's empty. Desorption follows from that by detailed balance. “At once” marks a constant over kT/h, about 10¹³ s⁻¹, where this theory fails and no spread is given. A reaction's rate is how fast an unreacted site is converted for good, if that were its only reaction. A product can fall back until its by-product leaves, or until a further step uses it up, which is assumed to take a second. Only the time that a site spends unreacted is counted, so a rate can exceed that step's. An H atom that splits off an arriving molecule on a metal is assumed not to return. The rate includes the wait for a molecule, so it can't exceed the collisions, and methods that all reach that limit may still differ on the barrier. Tunnelling, other conformers and a weakly bound molecule's free gliding are left out, so the spread isn't the whole error. These are single steps on an ideal face, and not rates of growth."}, "known_errors": ["This method's transition states missed our check against measurements: r²SCAN+rVV10 put 18 of 19, mostly of small molecules on silicon and metals, lower against the gas than experiments do, and was off by 0.38 eV on average (76% of their mean size, or 3.7 decades in a rate at 250 °C), and rev-vdW-DF2 by 0.30 eV (59%). A second check judged r²SCAN+rVV10's mean errors by pass marks that we fixed beforehand. Its measurements are mostly of small molecules, and its desorptions mostly of weakly bound ones, near 200 K. The 55 free-energy barriers to desorption from metals were 22% off, mostly too high, which passes, but is no better than guessing one value for all (rev-vdW-DF2 was 30% off, mostly too low, and misses). Without Au and Ag r²SCAN+rVV10's error is 32%, which would miss. The 31 on bare oxides and graphite were 18% off, which passes (rev-vdW-DF2 was 29% off, and misses). The 20 prefactors of desorption were 1.5 decades off, mostly too high, which only just passes, but is no better than guessing one value for all. The 16 free-energy barriers to a first reaction on metals were 26% off, mostly too low, which misses (rev-vdW-DF2 was 26% off, mostly too low, and misses). The 14 free-energy barriers to a layer's decomposition on metals were 51% off, mostly too high, which misses, and is no better than guessing one value for all (rev-vdW-DF2 was 50% off, and misses). The worst was four times too high, in a perfect layer that left its fragments no free site, and 3 more layers gave no value. The 10 chances that a precursor reacts at a collision were 4.2 decades off, too high in 8, which misses, and is no better than guessing one value for all (rev-vdW-DF2 was 4.0 decades off, too high in 8, and misses). About half of those references are our estimates from the dose that saturates a face, whereas the calculation is for its best site. The 12 chances that H₂ or CH₄ reacts at a collision with a metal were 1.6 decades off, too high in 12, which passes (rev-vdW-DF2 was 1.0 decades off, too high in 10, and passes). The 43 full layers' densities were 27% off, which misses. On metals the outcome was right for 42 of 43 molecules that react on heating, and 18 of 27 that leave whole, which misses. Another 5 of its slowest cases hadn't ended. No rate was checked for a precursor of Mo, Ru or Hf, on a native oxide, or for any precursor on a layer.", "The layer is one packing in a small periodic cell, on an ideal slab, and a missing molecule repeats in every cell. A real layer has a range of gaps, and boundaries and dirt, and can spread aside to make room. A co-reactant can also change it, as by hydrolysing a silane's remaining ligands. So these numbers don't say whether a real film grows. No barrier in a layer has been checked against a measurement.", "Forty cases on layers were searched again, from another seed and with twice the effort. In r²SCAN+rVV10, 76 bound states moved by 0.06 eV on average (5% of the binding), and three were lower by 0.2 to 0.9 eV. 126 reactions' tops moved by 0.15 eV (13% of their mean distance from the gas's level): 12 were lower by 0.2 to 1.3 eV, and 14 higher by 0.2 to 1.0. So the fastest rate at 250 °C moved over a hundredfold on 17 of 75 faces. Both searches share their potentials and their rules for sites, and can miss the same path.", "Outside the rates, energies are electronic ones, extrapolated to no smearing, with no zero-point, thermal or entropy terms and no spin–orbit coupling. They hold for this slab and coverage, and the slab's size wasn't varied for this case.", "These are calculated steps on ideal slabs, and no forecast of whether or where a film grows, even where the methods agree. A rule that we built on such steps called 22 of 50 published cases of selective deposition rightly (44%), where always saying “no selectivity” gets 25."], "on_the_layer_with_one_molecule_missing": {"the_layer_alone": {"room_above_the_roomiest_site_Å": 4.9, "work_function_eV": 3.68, "dipole_e_Å": 1.12}, "binding": {"value": {"quantity": "adsorption energy of the whole precursor, which is negative where it binds", "eV": {"r²SCAN+rVV10": -6.12, "optB88-vdW": -5.3, "rev-vdW-DF2": -5.27}, "agreement": "The slab's 3 methods with dispersion agree on the sign, and span 0.85 eV, or 14% of r²SCAN+rVV10's value."}, "held_by": "bonding of its Mo to the face's W, bonding of its O to the face's W and bonding of its C to the face's W", "shortest_distances_Å": {"its O to the face's W": 2.02, "its Mo to the face's W": 2.66}, "height_of_its_Mo_above_the_undisturbed_layer's_highest_heavy_atom_Å": -1.4, "bader_charge_of_the_bound_molecule_e": -2.96}, "reactions": [{"sort": "scission of one of its C–H bonds", "equation": "MoO₂(acac)₂ → C₁₀H₁₃MoO₆* + H*, by C–H scission", "outcome": "DFT converged a saddle, which in the learned potential leads from the whole precursor to the products. On the way in between the inhibitors, the potential found no hump that lay above both its own top of the reaction and a level 1.1 eV under the gas.", "values": [{"quantity": "energy of the saddle, from the layer and the gas apart", "eV": {"r²SCAN+rVV10": -5.64, "optB88-vdW": -4.87, "rev-vdW-DF2": -4.84}, "agreement": "The slab's 3 methods with dispersion agree on the sign, and span 0.80 eV, or 14% of r²SCAN+rVV10's value."}, {"quantity": "barrier, from the bound precursor to the saddle", "eV": {"r²SCAN+rVV10": 0.48, "optB88-vdW": 0.43, "rev-vdW-DF2": 0.43}, "agreement": "The slab's 3 methods with dispersion span 0.05 eV, or 10% of r²SCAN+rVV10's value."}, {"quantity": "that top less the same reaction's on the clean face, each from its own reactants apart, in its own cell and at its own best site, which needn't be the same one", "eV": {"r²SCAN+rVV10": 0.67, "optB88-vdW": 0.31, "rev-vdW-DF2": 0.58}, "agreement": "The slab's 3 methods with dispersion agree on the sign, and span 0.36 eV, or 54% of r²SCAN+rVV10's value."}, {"quantity": "reaction energy with all the products on the surface, from the layer and the gas apart", "eV": {"r²SCAN+rVV10": -6.53, "optB88-vdW": -5.78, "rev-vdW-DF2": -5.68}, "agreement": "The slab's 3 methods with dispersion agree on the sign, and span 0.85 eV, or 13% of r²SCAN+rVV10's value."}], "states": [{"state": "the reaction's top", "energy_eV": -5.64, "lengths_Å": {"C120–H126": 1.46, "H126–W68": 1.82, "C120–W68": 2.34}, "height_of_its_Mo_above_the_undisturbed_layer's_highest_heavy_atom_Å": -1.3, "bonded_neighbours_Å": {"W68": "H126 1.82, C120 2.34, C119 2.43, 10 W at 2.72 to 3.20", "C120": "H128 1.08, H127 1.09, C119 1.46, W68 2.34", "H126": "W68 1.82"}, "bader_charges_e": {"W68": 0.31, "C120": -0.16, "H126": -0.14}, "moments_muB": {"cell": 0.74, "W68": 0.0, "C120": 0.0, "H126": 0.0}, "work_function_eV": 3.13, "dipole_e_Å": 1.57}, {"state": "the products on the surface", "energy_eV": -6.53, "lengths_Å": {"C120–H126": 3.67, "H126–W68": 3.68, "C120–W68": 2.22}, "height_of_its_Mo_above_the_undisturbed_layer's_highest_heavy_atom_Å": -1.3, "bonded_neighbours_Å": {"W68": "C120 2.22, C119 2.50, 10 W at 2.72 to 3.20", "C120": "H127 1.08, H128 1.08, C119 1.45, W68 2.22", "H126": "W72 1.92, W73 1.99, W76 2.06"}, "bader_charges_e": {"W68": 0.33, "C120": -0.24, "H126": -0.5}, "moments_muB": {"cell": 0.79, "W68": 0.0, "C120": 0.0, "H126": 0.0}, "work_function_eV": 3.21, "dipole_e_Å": 1.51}], "positions_Å": {"the reaction's top": "W66 5.48 -3.29 12.87; W67 5.18 -0.56 12.69; W68 4.99 2.15 12.75; W78 2.93 -4.38 12.72; W79 0.22 -2.78 12.68; W83 2.68 -1.58 12.59; W84 2.45 1.09 12.76; Mo112 3.79 -2.30 14.96; O113 5.58 -3.11 14.74; O114 2.01 -2.98 13.96; C115 1.06 0.64 16.79; C116 2.07 0.07 15.84; O117 2.27 -1.17 15.91; C118 2.77 0.99 15.02; C119 4.20 0.85 14.65; C120 5.05 1.96 15.08; O121 4.80 -0.40 14.73; H122 1.59 0.91 17.71; H123 0.59 1.54 16.40; H124 0.31 -0.10 17.05; H125 2.53 2.02 15.29; H126 6.04 2.54 14.18; H127 5.88 1.64 15.69; H128 4.49 2.78 15.53; C129 5.89 -1.88 18.84; C130 5.17 -2.52 17.69; O131 4.67 -1.74 16.83; C132 5.09 -3.92 17.64; C133 4.26 -4.63 16.78; C134 4.29 -6.13 16.86; O135 3.44 -4.12 15.93; H136 6.07 -0.83 18.63; H137 6.83 -2.39 19.04; H138 5.28 -1.95 19.75; H139 5.66 -4.48 18.36; H140 3.34 -6.52 17.20; H141 5.08 -6.47 17.53; H142 4.48 -6.53 15.85"}}], "not_searched": ["No further reaction was searched, since in the learned potential the precursor reacts freely with the face itself."], "note_on_the_rates": "The bound precursor hardly leaves at these temperatures, so its metal is taken up however slowly it then reacts.", "rates": {"celsius": [150, 250, 350], "gas_pressure_Pa": 10, "log10_collisions_with_a_site_per_second": [4.2, 4.1, 4.1], "the_whole_molecule": {"vibrations": "estimated", "entropy_of_adsorption_J_per_mol_K_at_250_C_and_1_bar": -297, "desorption": {"log10_prefactor_per_second_at_250_C": 23.4, "arrhenius_activation_energy_eV_at_250_C": {"r²SCAN+rVV10": 6.08, "rev-vdW-DF2": 5.23, "optB88-vdW": 5.26}, "log10_rate_constant_per_second": {"r²SCAN+rVV10": [-49.0, -35.2, -25.8], "rev-vdW-DF2": [-38.9, -27.0, -18.9], "optB88-vdW": [-39.3, -27.3, -19.2], "spread": [10.1, 8.2, 6.9]}}, "log10_share_of_sites_taken_if_it_did_not_react": {"r²SCAN+rVV10": [0.0, 0.0, 0.0], "rev-vdW-DF2": [0.0, 0.0, 0.0], "optB88-vdW": [0.0, 0.0, 0.0], "spread": [0.0, 0.0, 0.0]}}, "reactions": [{"equation": "MoO₂(acac)₂ → C₁₀H₁₃MoO₆* + H*, by C–H scission", "vibrations": "estimated", "over_its_transition_state_from_the_bound_molecule": {"log10_prefactor_per_second_at_250_C": 12.6, "arrhenius_activation_energy_eV_at_250_C": {"r²SCAN+rVV10": 0.37, "rev-vdW-DF2": 0.32, "optB88-vdW": 0.32}, "log10_rate_constant_per_second": {"r²SCAN+rVV10": [8.2, 9.1, 9.6], "rev-vdW-DF2": [8.8, 9.5, 10.0], "optB88-vdW": [8.8, 9.5, 10.0], "spread": [0.6, 0.4, 0.4]}}, "log10_reverse_rate_constant_per_second": {"r²SCAN+rVV10": [2.2, 4.1, 5.5], "rev-vdW-DF2": [2.7, 4.5, 5.8], "optB88-vdW": [1.9, 3.9, 5.3], "spread": [0.8, 0.6, 0.5]}, "log10_chance_that_a_colliding_molecule_reacts_before_it_leaves": {"r²SCAN+rVV10": [0.0, 0.0, 0.0], "rev-vdW-DF2": [0.0, 0.0, 0.0], "optB88-vdW": [0.0, 0.0, 0.0], "spread": [0.0, 0.0, 0.0]}, "log10_rate_per_site_per_second": {"r²SCAN+rVV10": [4.2, 4.1, 4.1], "rev-vdW-DF2": [4.2, 4.1, 4.1], "optB88-vdW": [4.2, 4.1, 4.1], "spread": [0.0, 0.0, 0.0]}}]}}, "run_times": ["annealing of the layer with the learned potential PET-MAD and D3(BJ), 2 runs (111 to 138 atoms): 245 to 352 s each on 16 vCPUs (AMD EPYC).", "search for the precursor's poses on the layer with the learned potential PET-MAD and D3(BJ), 2 runs (142 to 169 atoms): 718 to 799 s each on 16 vCPUs (AMD EPYC).", "search for the precursor's reaction in the layer with the learned potential PET-MAD and D3(BJ), 4 runs (142 to 169 atoms): 3,007 to 4,954 s each on 16 vCPUs (AMD EPYC, Intel Xeon).", "r²SCAN+rVV10 relaxation of a molecule in the DFT code, with the learned potential PET-MAD choosing the steps, 2 runs (26 to 31 atoms): 45 to 47 s each on 16 vCPUs (AMD EPYC).", "r²SCAN+rVV10 single point of a molecule in the DFT code, with a search for lower electronic states, 2 runs (26 to 31 atoms): 78 to 82 s each on 16 vCPUs (AMD EPYC).", "r²SCAN+rVV10 relaxation, with the learned potential PET-MAD choosing the steps, 13 runs (111 to 169 atoms): 84 to 1,142 s each on 16 vCPUs (AMD EPYC, Intel Xeon).", "anneals by molecular dynamics, and relaxations with a learned potential, and not DFT, 7 runs (142 to 169 atoms): 133 to 188 s each on one shared H100.", "r²SCAN+rVV10 single point, with a search for lower electronic states, 12 runs (111 to 169 atoms): 1,219 to 3,954 s each on 16 vCPUs (AMD EPYC, Intel Xeon).", "r²SCAN+rVV10 relaxation, with the learned potential PET-MAD choosing the steps, 4 runs (142 to 169 atoms): 568 to 1,066 s each on 32 vCPUs (AMD EPYC, Intel Xeon).", "r²SCAN+rVV10 single point, with a search for lower electronic states, 6 runs (142 to 169 atoms): 420 to 1,638 s each on 32 vCPUs (AMD EPYC, Intel Xeon).", "r²SCAN+rVV10 search for a saddle in the DFT code, with the learned potential PET-MAD choosing the steps, 6 runs (142 to 169 atoms): 925 to 10,759 s each on 16 vCPUs (AMD EPYC, Intel Xeon).", "r²SCAN+rVV10 search for a saddle in the DFT code, with the learned potential PET-MAD choosing the steps, 2 runs (142 to 169 atoms): 741 to 3,640 s each on 32 vCPUs (AMD EPYC, Intel Xeon).", "rev-vdW-DF2 single point, with a search for lower electronic states, 5 runs (111 to 169 atoms): 494 to 2,010 s each on 16 vCPUs (AMD EPYC, Intel Xeon).", "optB88-vdW single point, with a search for lower electronic states, 5 runs (111 to 169 atoms): 516 to 2,055 s each on 16 vCPUs (AMD EPYC, Intel Xeon).", "rev-vdW-DF2 single point of a molecule in the DFT code, with a search for lower electronic states, 2 runs (26 to 31 atoms): 27 to 96 s each on 16 vCPUs (AMD EPYC, Intel Xeon).", "optB88-vdW single point of a molecule in the DFT code, with a search for lower electronic states, 2 runs (26 to 31 atoms): 25 to 30 s each on 16 vCPUs (AMD EPYC).", "rev-vdW-DF2 single point, with a search for lower electronic states, 6 runs (142 to 169 atoms): 223 to 506 s each on 32 vCPUs (AMD EPYC, Intel Xeon).", "optB88-vdW single point, with a search for lower electronic states, 6 runs (142 to 169 atoms): 268 to 603 s each on 32 vCPUs (AMD EPYC)."]}